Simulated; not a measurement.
{"formula": "Ti6FeSi2", "space_group": "P-62m", "property": "magnetic ground state among collinear orders", "method": {"name": "r²SCAN", "program": "dft", "known_error": "On metals with no moment on V to Ni or in an f shell in our tests, it told rightly whether a magnet has a net moment or is an antiferromagnet in 4 of 7, gave moments to 7 of 18 that have no magnetic order, and made weak magnets' moments several times too large. Its competing phases and elements may have used any of our builds. Put on one zero, their energies agreed within 0.13 meV per atom in nine of ten, but about one magnetic run in fifty ended in another state."}, "notes": ["The moments are spins alone, and a site's is that within a sphere whose radius is about 0.4 of its atom's shortest bond.", "A label such as Ti1 counts that element's sites, in the structure's order.", "r²SCAN puts the magnetic metals Cr, Fe and Co too low in energy beside many of their compounds, so one that has been made can seem unstable, most of all where that element is among its competing phases."], "caution": "Some of these results are doubtful; see the notes after them.", "structure": {"cell": {"a": 7.161, "c": 3.072}, "sites": [["Ti", "3f", 0.4031, 0, 0], ["Ti", "3g", 0.7457, 0, 0.5], ["Fe", "1a", 0, 0, 0], ["Si", "2d", "1/3", "2/3", 0.5]], "relaxed_in": "r²SCAN", "starting_structure": "a guess, made by putting other elements into a known structure and scaling its cell"}, "values": {"magnetic_order": "antiferromagnetic", "kind_of_order_is_decided_in_this_method": true, "net_moment_μB_per_formula_unit": 0.0, "site_moments_μB": {"Ti1": [0.38, -0.38, 0.25, -0.25], "Fe": [0.08, -0.08]}, "list_of_orders": [{"order": "the ground state's order (spins opposed in all of the Ti1–Ti1 pairs at 3.08 Å)", "energy_meV_per_magnetic_atom": -4.4}, {"order": "parallel spins on Fe (no moment on Ti and 0.8 μB on Fe)", "energy_meV_per_magnetic_atom": 0}, {"order": "spins opposed in 2/3 of the Fe–Fe pairs at 7.16 Å (no moment on Ti and 0.6 μB on Fe)", "energy_meV_per_magnetic_atom": 0.6}]}, "ground_state": {"method": "r²SCAN", "program": "dft", "energy_above_hull_meV_per_atom": 51}, "notes_on_the_results": {"notes": ["By their coarse meshes of k-points, the list's energies can be several meV off.", "Spins are opposed in all of the Ti1–Ti1 pairs at 3.07 Å and in 2/3 at 3.78 Å. DFT often gives a metal weak moments that the real one lacks, so this one's may not be real.", "This is the lowest state found from 11 collinear starts. The list's distances and energies, per magnetic atom, are from rougher runs with fewer k-points, on the structure relaxed from parallel spins. With the two compared states relaxed and with the full k-points, this state lies 4.2 meV per magnetic atom below the state whose large Fe spins are parallel. The list leaves out the state without moments, which lies at +1.0. The atoms that count as magnetic here are half of the Ti."]}}